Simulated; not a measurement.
{"formula": "PbAlIO6", "space_group": "P312", "property": "lattice thermal conductivity", "of": {"temperature_K": 300}, "method": {"name": "the phonons' Boltzmann equation with three-phonon, four-phonon and isotope scattering, and wave-like tunnelling between branches, on forces from r²SCAN", "program": "The DFT code, phono3py 4.13 and FourPhonon 1.3, with our own scripts for the force constants", "known_error": "In our test of r²SCAN near 300 K on 44 crystals that are bonded in three dimensions, it lay typically 13% above single crystals' measured values and 50% above polycrystals', and one in ten was off by a factor of 2."}, "notes": ["The crystal is taken as perfectly ordered, and any mixing of its elements on one kind of site, as in a solid solution, would usually lower the conductivity, and greatly if their masses differ widely.", "The conductivity is a mean over directions, for the perfect lattice as it is at 0 K, whether or not that survives to this temperature.", "The force constants were fitted to the forces in 158 randomly displaced supercells, with Born charges found by perturbation theory with r²SCAN.", "The strongest bonds set the cubic forces' share, which says little of a loosely held atom.", "The carriers' medians are weighted by the heat that each mode carries, and that of the free path needn't be the product of the other two. These medians follow whichever modes still carry the heat, so more scattering can raise them.", "The carriers' speed along a direction is only its part that way, and the figures that name no direction are of the mean.", "Branches are counted from the lowest at each wavevector.", "The phonons' mesh has 1,089 wavevectors, and a listed mode's share of the heat is that of all its equivalent wavevectors together. The modes nearest Γ also stand for the longer waves that the mesh misses, so their shares, and those of the lowest frequencies, depend on the mesh.", "Tunnelling between branches is in the conductivity, and is left out of the shares of the heat and of the medians.", "Wavevectors q are in the reciprocal axes of the conventional cell.", "The vibrations are calculated without spin–orbit coupling, which can shift them with such heavy atoms.", "The remaining notes are on the crystal's structure and ground state.", "The gap in r²SCAN is typically 20 to 30% too narrow, by our tests."], "structure": {"cell": {"a": 5.055, "c": 5.474}, "sites": [["Pb", "1a", 0, 0, 0], ["Al", "1d", "1/3", "2/3", 0.5], ["I", "1f", "2/3", "1/3", 0.5], ["O", "6l", 0.3836, 0.0038, 0.6933]], "relaxed_in": "r²SCAN", "starting_structure": "a calculated one from the Alexandria database"}, "values": {"conductivity_W_per_m_K": 5.3, "conductivity_by_axis_W_per_m_K": {"a": 6.5, "b": 6.5, "c": 3.1}, "isotopically_pure_conductivity_W_per_m_K": 5.3, "conductivity_in_100_nm_grains_W_per_m_K": 4.1, "conductivity_by_axis_within_one_100_nm_grain_W_per_m_K": {"a": 5.1, "b": 5.1, "c": 2.0}, "frequency_below_which_heat_is_carried_in_100_nm_grains_cm-1": {"50%": 106, "90%": 353}, "percent_of_heat_by_the_lowest_three_branches_in_100_nm_grains": 34, "lattice_thermal_diffusivity_mm2_per_s": 2.4, "isochoric_heat_capacity_MJ_per_m3_K": 2.22, "heat_carriers": {"median_free_path_nm": 12, "median_speed_km_per_s": 2.3, "median_lifetime_ps": 7.7, "percent_of_heat_capacity_that_carries_half_the_heat": 4.0}, "heat_carriers_along_the_best_direction": {"median_speed_km_per_s": 1.9, "median_lifetime_ps": 5.8, "percent_of_heat_capacity_that_carries_half_the_heat": 2.4}, "heat_carriers_along_the_worst_direction": {"median_speed_km_per_s": 1.9, "median_lifetime_ps": 13, "percent_of_heat_capacity_that_carries_half_the_heat": 0.38}, "frequency_below_which_heat_is_carried_cm-1": {"50%": 89, "90%": 288}, "percent_of_heat_by_frequency_cm-1": {"0 to 50": 35, "50 to 100": 22, "100 to 150": 14, "150 to 200": 11, "200 to 250": 5, "250 to 300": 4, "300 to 350": 1, "350 to 400": 2, "400 to 450": 1, "over 450": 5}, "percent_of_heat_by_branch": {"1": 14, "2": 15, "3": 17, "4": 13, "5": 7, "6": 12, "7 to 27": 23}, "modes_that_carry_the_most_heat": [{"branch": 2, "at": "q = (1/11, 0, 1/9)", "equivalent_wavevectors": 12, "frequency_cm-1": 27, "speed_km_per_s": 2.9, "lifetime_ps": 51, "percent_of_heat": 5.0}, {"branch": 3, "at": "q = (1/11, 0, 0)", "equivalent_wavevectors": 6, "frequency_cm-1": 41, "speed_km_per_s": 5.3, "lifetime_ps": 27, "percent_of_heat": 5.0}, {"branch": 1, "at": "q = (1/11, 0, 1/9)", "equivalent_wavevectors": 12, "frequency_cm-1": 27, "speed_km_per_s": 2.8, "lifetime_ps": 53, "percent_of_heat": 4.8}, {"branch": 2, "at": "q = (1/11, 0, 0)", "equivalent_wavevectors": 6, "frequency_cm-1": 24, "speed_km_per_s": 3.2, "lifetime_ps": 50, "percent_of_heat": 3.3}, {"branch": 3, "at": "q = (1/11, 0, 1/9)", "equivalent_wavevectors": 12, "frequency_cm-1": 48, "speed_km_per_s": 4.5, "lifetime_ps": 12, "percent_of_heat": 2.7}, {"branch": 3, "at": "q = (0, 0, 1/9)", "equivalent_wavevectors": 2, "frequency_cm-1": 31, "speed_km_per_s": 4.5, "lifetime_ps": 45, "percent_of_heat": 2.2}, {"branch": 1, "at": "q = (1/11, 0, 0)", "equivalent_wavevectors": 6, "frequency_cm-1": 15, "speed_km_per_s": 2.0, "lifetime_ps": 38, "percent_of_heat": 1.0}, {"branch": 3, "at": "q = (1/11, 0, 2/9)", "equivalent_wavevectors": 12, "frequency_cm-1": 65, "speed_km_per_s": 3.0, "lifetime_ps": 11, "percent_of_heat": 0.9}], "heat_capacity_weighted_anharmonic_linewidth_percent_of_frequency": 1.2, "cubic_forces_at_classical_thermal_displacements_percent_of_harmonic": 12, "four_phonon_percent_of_heat_carrying_phonons_scattering": 11, "tunnelling_percent_of_conductivity": 3}, "ground_state": {"method": "r²SCAN", "program": "dft", "energy_above_hull_meV_per_atom": 0, "magnetic_order": "none"}, "notes_on_the_results": {"notes": ["The conductivity would be 14% higher without four-phonon scattering, and 1% lower in the relaxation-time approximation.", "Our own correction for the longest sound waves, which phono3py's mesh samples poorly, gives 9% of the conductivity.", "The grains' walls are taken to scatter every phonon. The conductivity in grains includes 0.17 W/(m K) of tunnelling, which was calculated again with the walls' scattering added to the modes' widths. The values by axis within one grain include tunnelling.", "Tunnelling isn't calculated again for the mean values without four-phonon scattering and with one isotope of each element, but is held at 0.17 W/(m K).", "By the fitted force constants, the lowest optical mode at Γ is 81 cm⁻¹, moving the atoms mostly perpendicular to c, with 55% of its kinetic energy on Pb, 22% on I and 19% on O; and the lowest mode of the waves that double the cell, at L, is 49 cm⁻¹, moving the atoms mostly perpendicular to c, with 83% of its kinetic energy on Pb. A mode can be low because its atoms are heavy, so these shares needn't show which atom is held most loosely.", "A separate calculation of its harmonic spectrum, by frozen waves, found no imaginary mode at its own wavevectors."]}, "run_times": {"this_property": ["Drawing of randomly displaced supercells: 2 s on 4 vCPUs (AMD EPYC).", "r²SCAN single point, 160 runs: from 11 s (27 atoms, 2×2×2 k-mesh) to 53 s (45 atoms, 9 k-points) on 4 vCPUs (Intel Xeon), summing to 71 min.", "r²SCAN single point, 2 runs (45 atoms, 12 k-points): 5 to 7 s each on 16 vCPUs (AMD EPYC).", "r²SCAN DFPT permittivity and Born charges with their ground state (9 atoms, 150 k-points, further k-points of its own for the field's response): 7 s on 16 vCPUs (AMD EPYC).", "phono3py and FourPhonon, phonon Boltzmann transport with three-phonon scattering and randomly sampled four-phonon processes, after a fit of force constants to given forces (9 atoms, 1,089 three-phonon q-points): 4.2 min on 16 vCPUs (AMD EPYC).", "Together these used 6.0 vCPU-hours."]}}